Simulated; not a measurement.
{"material": "CaSn₃ on diamond(110)", "family": "contacts to diamond", "design": {"semiconductor": "diamond", "face": "(110)", "contact": "CaSn3", "termination": null}, "name": "CaSn₃ on diamond(110)", "semiconductor": "diamond", "semiconductor_face": "(110)", "contact": "CaSn3", "contact_structure": "relaxed from COD 5910066", "contact_space_group": "Pm-3m", "spin": "none, so any magnetic order is left out", "terminating_element": null, "segregated_element": null, "method": "Periodic cells of alternating semiconductor and contact, each with two interfaces and its own orientation of the contact, which takes the strain. The learned potential PET-MAD chose each cell's endings and arrangement. Our DFT code then relaxed all but the semiconductor's middle in r²SCAN (PAW, 480 eV). A barrier joins r²SCAN's Fermi level to the bulk's HSE06 band edges through the electrostatic potential in that middle, with spin–orbit coupling in the valence edge. It and the interface energy are means of the cell's two interfaces. The interface energy is against the bulk semiconductor and the strained contact, whose strain energy is the learned potential's, at the chemical potentials given, which are in the middle of any range that is left free, and against the pure element for any added atoms. That with no reservoir has each cell at the potentials that favour it least, of those that the two crystals allow. A relaxation has settled once its forces are under 0.12 eV/Å and the next step promises under 0.03 eV, or once they are under 0.35 eV/Å and two steps have gained under 0.03 eV.", "check_against_measurements": {"summary": "This method failed its comparison with measurements on such contacts. Against published hole barriers of 38 contacts on bare or terminated diamond, it was 0.62 eV off (root mean square), and 0.31 eV too high on average. The difference between two contacts or terminations was 0.66 eV off, which ties with the 0.67 eV of predicting none. Compounds and interface energies are unchecked. That comparison came before terminated faces were made to keep their order, and a rerun of most of those cases was no better. The calculated gap is 5.30 eV, against a measured 5.47 (as quoted by Baumann and Nemanich, Journal of Applied Physics 83, 2072, 1998). So these values are this method's, and aren't known to be a real contact's.", "properties": {}}, "notes": ["every interface is clean and at 0 K; the search lets the outer 3 to 4 Å of each crystal mix, which for a reactive metal can take up most or all of the contact, as that may be only 11 Å thick", "the search is short and can miss the lowest arrangement, and the barriers have no image lowering or band bending", "the k-mesh is shifted to leave out the zone's centre, so states at a band's very edge aren't sampled; a negative barrier means that the Fermi level lies in the band, and its size is rough", "VASP supplied the band edges' small steps from the k-mesh to the true extrema, and the spin–orbit shift"], "electron_barrier_eV": 4.01, "hole_barrier_eV": 1.29, "hse06_band_gap_eV": 5.3, "interface_energy_J_per_m2": 4.19, "interface_energy_with_no_reservoir_J_per_m2": 4.34, "values_are": "means over the cells", "cells_without_a_result": 0, "barrier_standard_error_eV": 0.1, "barrier_standard_error_is": "from the 0.14 eV by which such a contact's cells usually scatter", "chemical_potentials_against_the_elements_eV": {"C": 0.0, "Ca": -0.9, "Sn": -0.3}, "cells": [{"contact_face": "(210)", "contact_strains_percent": [6.3, 0.8], "area_angstrom2": 53.8, "formula": "C156Ca9Sn20", "electron_barrier_eV": 3.95, "hole_barrier_eV": 1.35, "interface_energy_J_per_m2": 4.18, "rough_electron_barriers_at_the_semiconductors_upper_and_lower_faces_from_the_field_in_its_middle_eV": [4.1, 3.8], "k_mesh": [6, 4, 1], "largest_force_eV_per_angstrom": 0.174, "relaxation_settled": true, "thickest_mixed_layer_angstrom": 0.0, "contact_atoms": 29, "contact_atoms_over_3.6_angstrom_from_the_semiconductors": 19, "structure_from_the_learned_potential": {"lattice_angstrom": [[5.035, 0.0, 0.0], [0.0, 10.682, 0.0], [0.333, 5.553, 32.041]], "species": ["Sn", "Ca", "Sn", "Sn", "Ca", "Ca", "Sn", "Sn", "Sn", "C", "C", "C", "C", "C", "C", "C", "C", "C", "C", "C", "C", "C", "C", "C", "C", "C", "C", "C", "C", "C", "C", "C", "C", "C", "C", "C", "C", "C", "C", "C", "C", "C", "C", "C", "C", "C", "C", "C", "C", "C", "C", "C", "C", "C", "C", "C", "C", "C", "C", "C", "C", "C", "C", "C", "C", "C", "C", "C", "C", "C", "C", "C", "C", "C", "C", "C", "C", "C", "C", "C", "C", "C", "C", "C", "C", "C", "C", "C", "C", "C", "C", "C", "C", "C", "C", "C", "C", "C", "C", "C", "C", "C", "C", "C", "C", "C", "C", "C", "C", "C", "C", "C", "C", "C", "C", "C", "C", "C", "C", "C", "C", "C", "C", "C", "C", "C", "C", "C", "C", "C", "C", "C", "C", "C", "C", "C", "C", "C", "C", "C", "C", "C", "C", "C", "C", "C", "C", "C", "C", "C", "C", "C", "C", "C", "C", "C", "C", "C", "C", "C", "C", "C", "C", "C", "C", "Sn", "Sn", "Ca", "Sn", "Ca", "Ca", "Sn", "Sn", "Ca", "Sn", "Sn", "Sn", "Sn", "Ca", "Sn", "Sn", "Sn", "Ca", "Sn", "Sn"], "cartesian_positions_angstrom": [[2.521, 4.085, -13.525], [0.048, -1.481, -13.197], [2.572, 7.212, -12.368], [0.26, 1.791, -12.613], [4.998, 4.998, -11.582], [2.57, 0.311, -10.627], [5.055, 2.109, -9.738], [0.019, 9.066, -9.797], [2.493, 5.642, -9.748], [0.002, 3.64, -8.187], [1.242, 0.844, -8.187], [2.517, 0.049, -8.225], [3.789, 0.844, -8.182], [3.74, 4.414, -8.156], [1.298, 4.417, -8.152], [2.518, 7.162, -8.194], [3.812, 7.95, -8.165], [1.225, 7.953, -8.165], [5.032, 10.666, -8.132], [5.038, 7.16, -8.027], [2.521, 3.608, -8.053], [2.517, 9.792, -6.978], [2.517, 2.626, -6.944], [1.25, 1.787, -6.94], [3.785, 1.787, -6.936], [5.036, 2.683, -6.926], [5.035, 6.189, -6.926], [1.262, 8.914, -6.937], [3.771, 8.914, -6.938], [1.266, 5.354, -6.918], [3.77, 5.354, -6.922], [5.035, 9.771, -6.916], [2.518, 6.246, -6.917], [1.255, 0.886, -5.676], [2.517, -0.002, -5.682], [3.78, 0.886, -5.671], [1.265, 4.447, -5.66], [0.0, 3.564, -5.662], [1.26, 8.016, -5.666], [-0.0, -0.007, -5.662], [3.77, 4.445, -5.664], [3.772, 8.016, -5.666], [5.034, 7.128, -5.652], [2.518, 3.552, -5.657], [2.516, 7.126, -5.66], [1.262, 1.777, -4.41], [0.003, 2.667, -4.406], [2.516, 9.792, -4.41], [2.519, 2.666, -4.405], [3.778, 1.779, -4.407], [3.772, 5.338, -4.406], [1.26, 5.343, -4.404], [-0.004, 6.229, -4.404], [-0.001, 9.794, -4.404], [3.777, 8.904, -4.406], [1.256, 8.903, -4.407], [2.518, 6.233, -4.403], [0.0, 7.121, -3.147], [3.777, 4.451, -3.147], [0.0, 0.0, -3.147], [3.777, 8.011, -3.147], [0.0, 3.561, -3.147], [3.777, 0.89, -3.147], [2.518, 7.121, -3.147], [1.259, 4.451, -3.147], [2.518, 0.0, -3.147], [1.259, 8.011, -3.147], [2.518, 3.561, -3.147], [1.259, 0.89, -3.147], [1.259, 8.902, -1.888], [0.0, 6.231, -1.888], [1.259, 1.78, -1.888], [0.0, 9.792, -1.888], [1.259, 5.341, -1.888], [0.0, 2.67, -1.888], [3.777, 8.902, -1.888], [2.518, 6.231, -1.888], [3.777, 1.78, -1.888], [2.518, 9.792, -1.888], [3.777, 5.341, -1.888], [2.518, 2.67, -1.888], [2.518, 0.0, -0.629], [1.259, 8.011, -0.629], [2.518, 3.561, -0.629], [1.259, 0.89, -0.629], [2.518, 7.121, -0.629], [1.259, 4.451, -0.629], [0.0, 0.0, -0.629], [3.777, 8.011, -0.629], [0.0, 3.561, -0.629], [3.777, 0.89, -0.629], [0.0, 7.121, -0.629], [3.777, 4.451, -0.629], [3.777, 1.78, 0.629], [2.518, 9.792, 0.629], [3.777, 5.341, 0.629], [2.518, 2.67, 0.629], [3.777, 8.902, 0.629], [2.518, 6.231, 0.629], [1.259, 1.78, 0.629], [0.0, 9.792, 0.629], [1.259, 5.341, 0.629], [0.0, 2.67, 0.629], [1.259, 8.902, 0.629], [0.0, 6.231, 0.629], [0.0, 3.561, 1.888], [3.777, 0.89, 1.888], [0.0, 7.121, 1.888], [3.777, 4.451, 1.888], [0.0, 0.0, 1.888], [3.777, 8.011, 1.888], [2.518, 3.561, 1.888], [1.259, 0.89, 1.888], [2.518, 7.121, 1.888], [1.259, 4.451, 1.888], [2.518, 0.0, 1.888], [1.259, 8.011, 1.888], [1.259, 5.341, 3.147], [0.0, 2.67, 3.147], [1.259, 8.902, 3.147], [0.0, 6.231, 3.147], [1.259, 1.78, 3.147], [0.0, 9.792, 3.147], [3.777, 5.341, 3.147], [2.518, 2.67, 3.147], [3.777, 8.902, 3.147], [2.518, 6.231, 3.147], [3.777, 1.78, 3.147], [2.518, 9.792, 3.147], [-0.0, 3.565, 4.396], [5.036, 0.001, 4.399], [2.516, 7.117, 4.402], [1.262, 8.012, 4.405], [3.774, 4.449, 4.408], [1.264, 0.892, 4.409], [5.034, 7.125, 4.404], [3.77, 0.889, 4.407], [3.77, 8.011, 4.405], [2.518, 3.56, 4.414], [2.516, -0.003, 4.414], [1.261, 4.448, 4.407], [5.035, 2.663, 5.645], [-0.003, 9.774, 5.654], [5.036, 6.221, 5.649], [1.263, 1.806, 5.67], [3.782, 5.345, 5.676], [3.772, 1.801, 5.668], [1.258, 8.925, 5.679], [2.517, 6.19, 5.683], [3.774, 8.921, 5.682], [1.253, 5.344, 5.675], [2.516, 9.791, 5.7], [2.521, 2.669, 5.71], [5.031, 0.011, 6.836], [2.518, 7.18, 6.831], [3.77, 7.957, 6.867], [1.268, 7.955, 6.858], [-0.002, 3.559, 6.876], [0.0, 7.159, 6.896], [1.238, 0.839, 6.906], [3.787, 0.831, 6.9], [3.786, 4.414, 6.92], [1.249, 4.414, 6.926], [2.512, 0.075, 6.922], [2.518, 3.633, 6.933], [-0.012, 2.018, 8.498], [0.029, 5.736, 8.563], [-0.013, 9.199, 8.783], [2.505, 7.533, 9.118], [2.6, 4.178, 9.34], [2.492, 0.62, 9.394], [5.73, 2.995, 11.648], [3.323, 9.04, 11.649], [5.35, 6.373, 12.04], [3.055, 1.375, 12.541], [5.918, 9.696, 13.322], [2.871, 4.503, 13.398], [2.901, 7.534, 14.366], [5.404, 2.244, 14.684], [5.759, 5.435, 15.582], [2.965, 0.086, 15.553], [2.94, 3.399, 16.577], [5.349, 8.624, 16.435], [5.792, 1.08, 17.578], [2.991, 6.336, 17.724]]}, "structure_relaxed_in_r2scan": {"lattice_angstrom": [[5.035, 0.0, 0.0], [0.0, 10.682, 0.0], [0.368, 5.772, 31.986]], "species": ["Sn", "Ca", "Sn", "Sn", "Ca", "Ca", "Sn", "Sn", "Sn", "C", "C", "C", "C", "C", "C", "C", "C", "C", "C", "C", "C", "C", "C", "C", "C", "C", "C", "C", "C", "C", "C", "C", "C", "C", "C", "C", "C", "C", "C", "C", "C", "C", "C", "C", "C", "C", "C", "C", "C", "C", "C", "C", "C", "C", "C", "C", "C", "C", "C", "C", "C", "C", "C", "C", "C", "C", "C", "C", "C", "C", "C", "C", "C", "C", "C", "C", "C", "C", "C", "C", "C", "C", "C", "C", "C", "C", "C", "C", "C", "C", "C", "C", "C", "C", "C", "C", "C", "C", "C", "C", "C", "C", "C", "C", "C", "C", "C", "C", "C", "C", "C", "C", "C", "C", "C", "C", "C", "C", "C", "C", "C", "C", "C", "C", "C", "C", "C", "C", "C", "C", "C", "C", "C", "C", "C", "C", "C", "C", "C", "C", "C", "C", "C", "C", "C", "C", "C", "C", "C", "C", "C", "C", "C", "C", "C", "C", "C", "C", "C", "C", "C", "C", "C", "C", "C", "Sn", "Sn", "Ca", "Sn", "Ca", "Ca", "Sn", "Sn", "Ca", "Sn", "Sn", "Sn", "Sn", "Ca", "Sn", "Sn", "Sn", "Ca", "Sn", "Sn"], "cartesian_positions_angstrom": [[2.477, 3.864, -13.614], [0.01, -1.553, -13.268], [2.539, 7.104, -12.621], [0.224, 1.757, -12.629], [4.954, 4.926, -11.667], [2.581, 0.309, -10.635], [5.075, 2.13, -9.726], [0.007, 9.041, -9.77], [2.469, 5.614, -9.743], [0.0, 3.645, -8.169], [1.245, 0.839, -8.18], [2.519, 0.068, -8.223], [3.793, 0.837, -8.18], [3.745, 4.419, -8.148], [1.288, 4.422, -8.139], [2.515, 7.159, -8.175], [3.803, 7.955, -8.157], [1.229, 7.956, -8.154], [5.036, 10.653, -8.133], [5.034, 7.196, -8.0], [2.517, 3.631, -8.049], [2.519, 9.795, -6.988], [2.517, 2.622, -6.956], [1.247, 1.786, -6.95], [3.788, 1.788, -6.953], [5.035, 2.69, -6.926], [5.036, 6.19, -6.93], [1.262, 8.92, -6.93], [3.775, 8.92, -6.931], [1.266, 5.356, -6.914], [3.769, 5.357, -6.918], [5.036, 9.779, -6.909], [2.516, 6.247, -6.914], [1.258, 0.888, -5.679], [2.518, 0.004, -5.689], [3.778, 0.889, -5.679], [1.263, 4.447, -5.661], [-0.001, 3.566, -5.659], [1.266, 8.018, -5.664], [-0.0, 0.003, -5.66], [3.771, 4.446, -5.663], [3.772, 8.018, -5.666], [5.036, 7.138, -5.657], [2.517, 3.556, -5.663], [2.519, 7.126, -5.654], [1.256, 1.778, -4.41], [-0.0, 2.67, -4.407], [2.519, 9.796, -4.415], [2.516, 2.662, -4.408], [3.778, 1.78, -4.41], [3.776, 5.344, -4.402], [1.261, 5.343, -4.402], [0.001, 6.231, -4.41], [0.0, 9.796, -4.405], [3.778, 8.908, -4.404], [1.259, 8.909, -4.404], [2.518, 6.232, -4.4], [0.0, 7.121, -3.147], [3.777, 4.451, -3.147], [0.0, 0.0, -3.147], [3.777, 8.011, -3.147], [0.0, 3.561, -3.147], [3.777, 0.89, -3.147], [2.518, 7.121, -3.147], [1.259, 4.451, -3.147], [2.518, 0.0, -3.147], [1.259, 8.011, -3.147], [2.518, 3.561, -3.147], [1.259, 0.89, -3.147], [1.259, 8.902, -1.888], [0.0, 6.231, -1.888], [1.259, 1.78, -1.888], [0.0, 9.792, -1.888], [1.259, 5.341, -1.888], [0.0, 2.67, -1.888], [3.777, 8.902, -1.888], [2.518, 6.231, -1.888], [3.777, 1.78, -1.888], [2.518, 9.792, -1.888], [3.777, 5.341, -1.888], [2.518, 2.67, -1.888], [2.518, 0.0, -0.629], [1.259, 8.011, -0.629], [2.518, 3.561, -0.629], [1.259, 0.89, -0.629], [2.518, 7.121, -0.629], [1.259, 4.451, -0.629], [0.0, 0.0, -0.629], [3.777, 8.011, -0.629], [0.0, 3.561, -0.629], [3.777, 0.89, -0.629], [0.0, 7.121, -0.629], [3.777, 4.451, -0.629], [3.777, 1.78, 0.629], [2.518, 9.792, 0.629], [3.777, 5.341, 0.629], [2.518, 2.67, 0.629], [3.777, 8.902, 0.629], [2.518, 6.231, 0.629], [1.259, 1.78, 0.629], [0.0, 9.792, 0.629], [1.259, 5.341, 0.629], [0.0, 2.67, 0.629], [1.259, 8.902, 0.629], [0.0, 6.231, 0.629], [0.0, 3.561, 1.888], [3.777, 0.89, 1.888], [0.0, 7.121, 1.888], [3.777, 4.451, 1.888], [0.0, 0.0, 1.888], [3.777, 8.011, 1.888], [2.518, 3.561, 1.888], [1.259, 0.89, 1.888], [2.518, 7.121, 1.888], [1.259, 4.451, 1.888], [2.518, 0.0, 1.888], [1.259, 8.011, 1.888], [1.259, 5.341, 3.147], [0.0, 2.67, 3.147], [1.259, 8.902, 3.147], [0.0, 6.231, 3.147], [1.259, 1.78, 3.147], [0.0, 9.792, 3.147], [3.777, 5.341, 3.147], [2.518, 2.67, 3.147], [3.777, 8.902, 3.147], [2.518, 6.231, 3.147], [3.777, 1.78, 3.147], [2.518, 9.792, 3.147], [-0.0, 3.563, 4.402], [5.036, 0.002, 4.394], [2.518, 7.118, 4.415], [1.264, 8.003, 4.398], [3.775, 4.451, 4.417], [1.264, 0.89, 4.408], [5.036, 7.12, 4.402], [3.772, 0.889, 4.41], [3.772, 8.004, 4.398], [2.518, 3.566, 4.421], [2.518, 0.002, 4.408], [1.261, 4.45, 4.417], [5.036, 2.664, 5.652], [-0.0, 9.76, 5.636], [5.035, 6.229, 5.657], [1.26, 1.802, 5.676], [3.782, 5.35, 5.698], [3.775, 1.803, 5.68], [1.261, 8.911, 5.658], [2.518, 6.204, 5.705], [3.776, 8.908, 5.659], [1.255, 5.352, 5.696], [2.517, 9.778, 5.683], [2.519, 2.668, 5.717], [5.033, -0.003, 6.802], [2.517, 7.219, 6.884], [3.77, 7.979, 6.856], [1.269, 7.972, 6.847], [0.004, 3.56, 6.87], [0.002, 7.179, 6.894], [1.238, 0.815, 6.862], [3.789, 0.797, 6.853], [3.794, 4.405, 6.923], [1.25, 4.406, 6.926], [2.515, 0.051, 6.886], [2.521, 3.633, 6.932], [-0.0, 2.038, 8.492], [0.026, 5.734, 8.541], [-0.003, 9.082, 8.734], [2.509, 7.366, 9.322], [2.616, 4.208, 9.345], [2.503, 0.514, 9.298], [5.502, 3.101, 11.338], [3.478, 9.186, 11.619], [5.272, 6.436, 12.016], [2.953, 1.549, 12.326], [6.025, 9.792, 13.244], [2.73, 4.57, 13.136], [2.842, 7.549, 14.249], [5.357, 2.371, 14.45], [5.764, 5.467, 15.489], [2.982, 0.206, 15.37], [2.946, 3.412, 16.442], [5.317, 8.665, 16.303], [5.812, 1.171, 17.416], [2.946, 6.397, 17.643]]}}, {"contact_face": "(110)", "contact_strains_percent": [6.3, 6.3], "area_angstrom2": 35.9, "formula": "C112Ca4Sn12", "electron_barrier_eV": 4.07, "hole_barrier_eV": 1.23, "interface_energy_J_per_m2": 4.19, "k_mesh": [6, 4, 1], "largest_force_eV_per_angstrom": 0.215, "relaxation_settled": true, "thickest_mixed_layer_angstrom": 0.0, "contact_atoms": 16, "contact_atoms_over_3.6_angstrom_from_the_semiconductors": 9, "structure_from_the_learned_potential": {"lattice_angstrom": [[5.035, 0.0, 0.0], [0.0, 7.121, 0.0], [2.197, -0.265, 31.313]], "species": ["Sn", "Sn", "Ca", "Sn", "Sn", "C", "C", "C", "C", "C", "C", "C", "C", "C", "C", "C", "C", "C", "C", "C", "C", "C", "C", "C", "C", "C", "C", "C", "C", "C", "C", "C", "C", "C", "C", "C", "C", "C", "C", "C", "C", "C", "C", "C", "C", "C", "C", "C", "C", "C", "C", "C", "C", "C", "C", "C", "C", "C", "C", "C", "C", "C", "C", "C", "C", "C", "C", "C", "C", "C", "C", "C", "C", "C", "C", "C", "C", "C", "C", "C", "C", "C", "C", "C", "C", "C", "C", "C", "C", "C", "C", "C", "C", "C", "C", "C", "C", "C", "C", "C", "C", "C", "C", "C", "C", "C", "C", "C", "C", "C", "C", "C", "C", "C", "C", "C", "C", "Sn", "Sn", "Ca", "Sn", "Sn", "Ca", "Sn", "Sn", "Sn", "Sn", "Ca"], "cartesian_positions_angstrom": [[1.627, 4.732, -13.943], [1.338, 0.741, -13.724], [3.798, 2.198, -11.971], [1.262, 0.195, -10.961], [1.269, 3.888, -11.015], [3.777, 1.834, -9.481], [2.508, 2.629, -9.446], [0.007, 2.627, -9.438], [3.782, 5.448, -9.392], [0.022, 6.172, -9.418], [2.506, 6.175, -9.415], [1.258, 1.772, -9.4], [1.265, 5.309, -9.354], [3.773, 4.438, -8.237], [3.774, 0.888, -8.241], [2.516, 0.016, -8.193], [5.033, 0.017, -8.195], [2.518, 3.564, -8.204], [5.03, 3.564, -8.199], [1.256, 0.887, -8.169], [1.258, 4.422, -8.15], [3.777, 1.774, -6.948], [5.034, 6.232, -6.936], [3.78, 5.343, -6.935], [2.524, 6.234, -6.93], [2.524, 2.67, -6.94], [5.028, 2.668, -6.936], [1.258, 1.781, -6.922], [1.262, 5.339, -6.92], [3.775, 0.891, -5.672], [5.032, -0.001, -5.671], [1.258, 0.889, -5.667], [3.776, 4.447, -5.674], [2.518, -0.0, -5.67], [2.515, 3.56, -5.676], [1.256, 4.454, -5.664], [5.033, 3.555, -5.67], [3.777, 1.783, -4.407], [1.258, 1.779, -4.408], [-0.001, 6.232, -4.406], [2.521, 6.236, -4.406], [5.036, 2.673, -4.405], [3.776, 5.34, -4.409], [2.517, 2.674, -4.413], [1.26, 5.341, -4.402], [0.0, 0.0, -3.147], [3.777, 4.451, -3.147], [0.0, 3.561, -3.147], [3.777, 0.89, -3.147], [2.518, 0.0, -3.147], [1.259, 4.451, -3.147], [2.518, 3.561, -3.147], [1.259, 0.89, -3.147], [1.259, 1.78, -1.888], [0.0, 6.231, -1.888], [1.259, 5.341, -1.888], [0.0, 2.67, -1.888], [3.777, 1.78, -1.888], [2.518, 6.231, -1.888], [3.777, 5.341, -1.888], [2.518, 2.67, -1.888], [2.518, 3.561, -0.629], [1.259, 0.89, -0.629], [2.518, 0.0, -0.629], [1.259, 4.451, -0.629], [0.0, 3.561, -0.629], [3.777, 0.89, -0.629], [0.0, 0.0, -0.629], [3.777, 4.451, -0.629], [3.777, 5.341, 0.629], [2.518, 2.67, 0.629], [3.777, 1.78, 0.629], [2.518, 6.231, 0.629], [1.259, 5.341, 0.629], [0.0, 2.67, 0.629], [1.259, 1.78, 0.629], [0.0, 6.231, 0.629], [0.0, 0.0, 1.888], [3.777, 4.451, 1.888], [0.0, 3.561, 1.888], [3.777, 0.89, 1.888], [2.518, 0.0, 1.888], [1.259, 4.451, 1.888], [2.518, 3.561, 1.888], [1.259, 0.89, 1.888], [1.259, 1.78, 3.147], [0.0, 6.231, 3.147], [1.259, 5.341, 3.147], [0.0, 2.67, 3.147], [3.777, 1.78, 3.147], [2.518, 6.231, 3.147], [3.777, 5.341, 3.147], [2.518, 2.67, 3.147], [5.032, 3.554, 4.402], [0.005, 0.01, 4.388], [1.264, 4.438, 4.4], [3.768, 4.444, 4.394], [1.267, 0.898, 4.399], [3.778, 0.897, 4.41], [2.522, 0.007, 4.41], [2.517, 3.55, 4.415], [-0.001, 6.213, 5.623], [-0.002, 2.658, 5.648], [3.778, 5.354, 5.65], [1.259, 5.352, 5.655], [3.777, 1.795, 5.692], [1.252, 1.797, 5.682], [2.519, 6.217, 5.686], [2.516, 2.671, 5.732], [0.003, 7.11, 6.835], [5.034, 3.566, 6.85], [3.802, 4.438, 6.866], [1.231, 4.44, 6.881], [3.793, 0.823, 6.906], [1.248, 0.824, 6.896], [2.522, 0.052, 6.923], [2.516, 3.673, 6.985], [-0.012, 5.552, 8.476], [-0.001, 2.063, 8.538], [2.484, 0.156, 9.414], [2.53, 3.544, 9.313], [-0.212, 8.041, 11.693], [0.107, 4.427, 11.364], [2.252, 6.72, 12.803], [3.828, 1.6, 14.401], [3.595, 4.553, 14.156], [1.544, 3.122, 15.952], [1.043, 6.61, 15.796]]}, "structure_relaxed_in_r2scan": {"lattice_angstrom": [[5.035, 0.0, 0.0], [0.0, 7.121, 0.0], [2.395, -0.219, 31.447]], "species": ["Sn", "Sn", "Ca", "Sn", "Sn", "C", "C", "C", "C", "C", "C", "C", "C", "C", "C", "C", "C", "C", "C", "C", "C", "C", "C", "C", "C", "C", "C", "C", "C", "C", "C", "C", "C", "C", "C", "C", "C", "C", "C", "C", "C", "C", "C", "C", "C", "C", "C", "C", "C", "C", "C", "C", "C", "C", "C", "C", "C", "C", "C", "C", "C", "C", "C", "C", "C", "C", "C", "C", "C", "C", "C", "C", "C", "C", "C", "C", "C", "C", "C", "C", "C", "C", "C", "C", "C", "C", "C", "C", "C", "C", "C", "C", "C", "C", "C", "C", "C", "C", "C", "C", "C", "C", "C", "C", "C", "C", "C", "C", "C", "C", "C", "C", "C", "C", "C", "C", "C", "Sn", "Sn", "Ca", "Sn", "Sn", "Ca", "Sn", "Sn", "Sn", "Sn", "Ca"], "cartesian_positions_angstrom": [[1.399, 4.726, -13.92], [1.3, 0.696, -13.787], [3.789, 2.201, -12.031], [1.27, 0.233, -10.946], [1.267, 3.902, -10.977], [3.78, 1.848, -9.485], [2.512, 2.626, -9.422], [0.01, 2.625, -9.421], [3.778, 5.465, -9.375], [0.016, 6.173, -9.421], [2.505, 6.172, -9.416], [1.261, 1.777, -9.378], [1.259, 5.316, -9.336], [3.776, 4.437, -8.233], [3.775, 0.886, -8.239], [2.518, 0.017, -8.19], [5.033, 0.015, -8.189], [2.518, 3.566, -8.194], [5.034, 3.566, -8.193], [1.257, 0.882, -8.162], [1.258, 4.432, -8.141], [3.782, 1.78, -6.939], [5.033, 6.231, -6.927], [3.778, 5.351, -6.928], [2.523, 6.232, -6.928], [2.529, 2.667, -6.929], [5.034, 2.667, -6.927], [1.264, 1.782, -6.912], [1.26, 5.338, -6.905], [3.778, 0.888, -5.674], [5.035, 0.001, -5.665], [1.258, 0.892, -5.661], [3.775, 4.449, -5.671], [2.519, 0.004, -5.666], [2.52, 3.559, -5.666], [1.26, 4.451, -5.655], [5.033, 3.563, -5.665], [3.78, 1.779, -4.409], [1.261, 1.781, -4.405], [0.002, 6.232, -4.407], [2.52, 6.233, -4.408], [5.036, 2.67, -4.408], [3.779, 5.343, -4.407], [2.523, 2.669, -4.407], [1.261, 5.341, -4.401], [0.0, 0.0, -3.147], [3.777, 4.451, -3.147], [0.0, 3.561, -3.147], [3.777, 0.89, -3.147], [2.518, 0.0, -3.147], [1.259, 4.451, -3.147], [2.518, 3.561, -3.147], [1.259, 0.89, -3.147], [1.259, 1.78, -1.888], [0.0, 6.231, -1.888], [1.259, 5.341, -1.888], [0.0, 2.67, -1.888], [3.777, 1.78, -1.888], [2.518, 6.231, -1.888], [3.777, 5.341, -1.888], [2.518, 2.67, -1.888], [2.518, 3.561, -0.629], [1.259, 0.89, -0.629], [2.518, 0.0, -0.629], [1.259, 4.451, -0.629], [0.0, 3.561, -0.629], [3.777, 0.89, -0.629], [0.0, 0.0, -0.629], [3.777, 4.451, -0.629], [3.777, 5.341, 0.629], [2.518, 2.67, 0.629], [3.777, 1.78, 0.629], [2.518, 6.231, 0.629], [1.259, 5.341, 0.629], [0.0, 2.67, 0.629], [1.259, 1.78, 0.629], [0.0, 6.231, 0.629], [0.0, 0.0, 1.888], [3.777, 4.451, 1.888], [0.0, 3.561, 1.888], [3.777, 0.89, 1.888], [2.518, 0.0, 1.888], [1.259, 4.451, 1.888], [2.518, 3.561, 1.888], [1.259, 0.89, 1.888], [1.259, 1.78, 3.147], [0.0, 6.231, 3.147], [1.259, 5.341, 3.147], [0.0, 2.67, 3.147], [3.777, 1.78, 3.147], [2.518, 6.231, 3.147], [3.777, 5.341, 3.147], [2.518, 2.67, 3.147], [5.038, 3.56, 4.4], [0.0, 0.01, 4.394], [1.263, 4.448, 4.402], [3.775, 4.446, 4.401], [1.265, 0.898, 4.412], [3.772, 0.899, 4.41], [2.52, 0.01, 4.415], [2.518, 3.567, 4.42], [0.002, 6.22, 5.619], [0.004, 2.658, 5.65], [3.781, 5.347, 5.652], [1.258, 5.349, 5.656], [3.782, 1.801, 5.69], [1.26, 1.799, 5.693], [2.52, 6.212, 5.691], [2.52, 2.681, 5.734], [-0.0, 7.103, 6.832], [5.034, 3.564, 6.849], [3.804, 4.441, 6.878], [1.231, 4.438, 6.88], [3.788, 0.82, 6.886], [1.246, 0.819, 6.89], [2.518, 0.072, 6.885], [2.518, 3.689, 6.992], [-0.031, 5.588, 8.453], [-0.019, 2.1, 8.541], [2.466, 0.134, 9.374], [2.498, 3.457, 9.324], [-0.089, 7.932, 11.64], [-0.027, 4.328, 11.398], [2.404, 6.513, 12.587], [3.84, 1.544, 14.304], [3.649, 4.527, 14.415], [1.456, 3.088, 16.053], [1.172, 6.641, 15.771]]}}], "notes_on_the_results": {"notes": ["the search could add or remove atoms at the chemical potentials given, as if from a reservoir, and the interface energy includes what that gained; had the two crystals been their only source, with pure elements left over, the same cells would give 4.34 J/m², or less if those elements reacted in turn"]}, "run_times": ["structure search with the learned potential PET-MAD, 2 runs (128 to 185 atoms): 584 to 731 s each on 16 vCPUs (Intel Xeon).", "r²SCAN relaxation in our DFT code, 2 runs (128 to 185 atoms): 121 to 976 s each on 16 vCPUs (Intel Xeon).", "r²SCAN single point in our DFT code (185 atoms): 777 s on 16 vCPUs (Intel Xeon).", "r²SCAN single point in our DFT code (128 atoms): 136 s on 16 vCPUs (Intel Xeon)."]}